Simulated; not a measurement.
{"formula": "MnFe3Al", "space_group": "P2_1/c", "property": "Bader charges", "method": {"name": "r²SCAN, with Bader's analysis of the density", "program": "our DFT code", "known_error": "In our tests on over 100 crystals, our DFT code's and VASP's mean charges of an element differed by 0.01 e in the median, and by about 0.3 e at most, in perchlorates, where our DFT code's match a calculation with all the electrons."}, "notes": ["Sites are numbered by element in the order of the structure's list, and are given only where an element's atoms differ by 0.05 e or more.", "A Bader charge is not an oxidation state: in a salt it's usually smaller, and in an alloy it also counts how the atoms share the space.", "Our own script averages the atoms' charges, and gives any maximum of the density on a bond between two like atoms of a non-metal or metalloid to those atoms.", "Electrons between the atoms, as in an electride, count as an atom's unless the density has a maximum there.", "The remaining notes are on the crystal's structure and ground state.", "r²SCAN puts the magnetic metals Cr, Fe and Co too low in energy beside many of their compounds, so one that has been made can seem unstable, most of all where that element is among its competing phases.", "r²SCAN can give a metal moments that are too large, or that the real one lacks, and can choose the wrong order."], "structure": {"cell": {"a": 4.804, "b": 8.342, "c": 7.146, "beta": 118.49}, "sites": [["Mn", "4e", 0.2185, 0.1269, 0.1551], ["Fe", "4e", 0.0082, 0.6251, 0.7551], ["Fe", "4e", 0.1635, 0.6215, 0.1405], ["Fe", "4e", 0.4097, 0.1124, 0.5581], ["Al", "4e", 0.3953, 0.6393, 0.5458]], "relaxed_in": "r²SCAN", "starting_structure": "a calculated one from the Alexandria database"}, "values": {"mean_charges_e": {"Mn": 0.05, "Fe": -0.34, "Al": 0.96}, "charges_of_unlike_sites_e": {"Fe1": -0.28, "Fe2": -0.35, "Fe3": -0.38}, "mean_basin_volumes_Å3": {"Mn": 13.0, "Fe": 13.4, "Al": 9.8}}, "ground_state": {"method": "r²SCAN", "program": "our DFT code", "energy_above_hull_meV_per_atom": 66, "magnetic_order": "ferromagnetic"}, "run_times": {"this_property": ["Our DFT code, r²SCAN single point with Bader charges (20 atoms, 350 k-points, spin-polarised): 1.8 min on 16 vCPUs (AMD EPYC)."]}}